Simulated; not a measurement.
{"material": "Fm-3m PtIn₂(111) on Pm-3m ScPt₃(110)", "family": "joints between two conductors", "design": {"substrate": "ScPt3", "film": "PtIn2", "fit": 1}, "method": "One abrupt interface between two stoichiometric slabs in vacuum, at 0 K, with the film strained to the substrate. Indices are on the axes of each space group's standard setting. Each crystal was relaxed beforehand in r²SCAN+rVV10 in VASP. The learned potential PET-MAD ranked its faces and endings, and with D3 chose the arrangement, and but for magnetic metals and some other magnets set the film's thinning and inner displacements and each slab's far face, which DFT holds as they are. r²SCAN+rVV10 in our DFT code (PAW, 480 eV, dipole correction) relaxed up to 6 Å on each side of the interface, and the same atoms of each slab alone, for up to three pairs of endings. The values are those of the pair with the highest work of separation less the cost of its two cuts, which is the potential's less what the bare slabs gain in DFT.", "check_against_measurements": {"summary": "The works were compared with published values for 30 pairs. The 6 pairs of solid elements, whose values rest on estimated surface energies, were 0.27 J/m² off (root mean square), but the 24 of a metal on a carbide, nitride or boride, mostly measured as liquid drops and then raised by 28% (the median by which the solid metals' calculated surface energies exceed their liquids' measured surface tensions), were 1.3 J/m² too high on average, and their differences hardly beat predicting none (1.15 against 1.26 J/m²). The work functions of 41 faces, nearly all of elements, were 0.31 eV off, and 0.11 eV too low on average. Works between other compounds, and the distance, are unchecked. About a fifth of the library was added after this comparison: most of its magnets, ordered alloys and semimetals, every crystal of over 24 atoms, and those with Pr, Nd or a noble gas.", "properties": {"work of separation": {"bar": "missed, with an error in a change of 1.18 J/m², against a bar of 0.45 and 1.44 for predicting no change", "least_change_taken_as_resolved": "1.45 J/m²"}, "contact potential": {"bar": "missed, with an error in a change of 0.41 eV, against a bar of 0.30 and 0.82 for predicting no change", "least_change_taken_as_resolved": "0.45 eV"}}}, "warnings": ["Nothing tests how far the two crystals would react in time, or whether this interface could be grown. Other faces, endings or oxygen contents can give very different values."], "substrate": {"formula": "ScPt3", "space_group": "Pm-3m", "lattice_lengths_A": [3.973, 3.973, 3.973], "face": "(110)", "cells_in_the_ending": 1, "outer_planes_before_relaxing": "Pt₂, ScPt at 1.4 Å, Pt₂ at 2.8 Å", "on_the_relaxed_bare_face": "each element's outermost atom lies at a depth of 0.0 Å for Pt and 1.2 Å for Sc", "bare_work_function_eV": 4.83}, "film": {"formula": "PtIn2", "space_group": "Fm-3m", "lattice_lengths_A": [6.387, 6.387, 6.387], "face": "(111)", "cells_in_the_ending": 1, "outer_planes_before_relaxing": "In, Pt at 0.9 Å, In at 1.8 Å", "on_the_relaxed_bare_face": "each element's outermost atom lies at a depth of 0.0 Å for In and 0.8 Å for Pt", "note": "The lattice lengths are the unstrained crystal's, and the bare levels the strained film's.", "bare_work_function_eV": 4.23}, "fit": "5 cells of PtIn₂(111) on 4 of ScPt₃(110), with [1-21] along [001], in 89.3 Å² and 140 atoms; the film is strained by +1.6% and −0.5% in the plane and −0.5% along its normal", "values": {"work_of_separation_J_per_m2": 3.31, "shortest_distance_across_A": 2.65, "contact_potential_eV": -0.6}, "standard_errors": {}, "definitions": {"work_of_separation_J_per_m2": "The energy to part the interface into two relaxed slabs, with the film still strained.", "shortest_distance_across_A": "The shortest distance between an atom of the substrate and one of the film.", "contact_potential_eV": "The film's work function less the substrate's, on the bare faces that join."}, "search": ["the learned potential PET-MAD, with D3's dispersion, relaxed 32 placings of 2 pairs of endings, and has a work of separation of 3.33 J/m² for this one", "ScPt₃ ends, before relaxing and in one cell of its face, in Pt₂, ScPt at 1.4 Å, Pt₂ at 2.8 Å", "PtIn₂ ends, before relaxing and in one cell of its face, in In, Pt at 0.9 Å, In at 1.8 Å"], "other_endings": ["in the same DFT with ScPt₃ ending in ScPt, Pt₂ at 1.4 Å, ScPt at 2.8 Å, which ranks 0.90 J/m² behind: contact potential +0.52 eV and work of separation 2.42 J/m², with a bare work function of 3.71 eV for ScPt₃ and In–Pt nearest across (its joined cell's furthest atom, of In, moved 0.40 Å)"], "bonding": "shortest distance across 2.65 Å (In–Pt, the film's atom first); contacts within 1.17 times their covalent radii and 0.7 Å of both atoms' shortest: In–Pt 21.3 per nm² at 2.65–3.08 Å, Pt–Pt 9.0 per nm² at 2.72–3.11 Å, In–Sc 2.2 per nm² at 3.04 Å", "structure": {"cell_A": [[-7.947, 0.0, 0.0], [-3.973, -11.239, 0.0], [0.0, 0.0, 40.32]], "symbols": "Sc Pt Pt Pt Sc Pt Pt Pt Sc Pt Pt Pt Sc Pt Pt Pt Sc Pt Pt Pt Sc Pt Pt Pt Sc Pt Pt Pt Sc Pt Pt Pt Sc Pt Pt Pt Sc Pt Pt Pt Sc Pt Pt Pt Sc Pt Pt Pt Sc Pt Pt Pt Sc Pt Pt Pt Sc Pt Pt Pt Sc Pt Pt Pt Sc Pt Pt Pt Sc Pt Pt Pt Sc Pt Pt Pt Sc Pt Pt Pt In Pt In In Pt In In Pt In In Pt In In Pt In In Pt In In Pt In In Pt In In Pt In In Pt In In Pt In In Pt In In Pt In In Pt In In Pt In In Pt In In Pt In In Pt In In Pt In In Pt In", "substrate_atoms": 80, "positions_from_the_learned_potential_A": [[-7.95, -2.81, 6.78], [-7.94, -5.62, 6.88], [-5.96, -1.43, 7.99], [-5.96, -4.19, 8.0], [-7.95, -5.62, 9.51], [-7.95, -2.81, 9.46], [-5.96, -4.21, 10.9], [-5.96, -1.41, 10.9], [-7.95, -2.81, 12.28], [-7.95, -5.62, 12.28], [-5.96, -1.4, 13.69], [-5.96, -4.21, 13.69], [-7.94, -5.62, 15.09], [-7.95, -2.8, 15.06], [-5.94, -4.2, 16.47], [-5.96, -1.4, 16.48], [-7.96, -2.83, 17.78], [-7.96, -5.62, 17.81], [-6.1, -1.42, 19.24], [-6.01, -4.26, 19.23], [-3.97, -2.81, 6.78], [-3.97, -5.62, 6.88], [-1.99, -1.43, 7.99], [-1.99, -4.19, 8.0], [-3.98, -5.62, 9.51], [-3.97, -2.81, 9.46], [-1.99, -4.21, 10.9], [-1.99, -1.41, 10.9], [-3.97, -2.81, 12.28], [-3.97, -5.62, 12.28], [-1.99, -1.4, 13.69], [-1.99, -4.21, 13.69], [-3.98, -5.62, 15.06], [-3.97, -2.8, 15.1], [-2.0, -4.21, 16.45], [-2.0, -1.4, 16.5], [-3.96, -2.8, 18.0], [-3.97, -5.62, 17.85], [-1.85, -1.43, 19.36], [-1.96, -4.24, 19.23], [-7.95, -8.43, 6.78], [-3.97, -0.0, 6.88], [-5.96, -7.04, 7.99], [-5.96, -9.81, 8.0], [-7.95, -11.24, 9.51], [-7.95, -8.43, 9.46], [-5.96, -9.83, 10.9], [-5.96, -7.03, 10.9], [-7.95, -8.43, 12.28], [-7.95, -11.24, 12.28], [-5.96, -7.02, 13.69], [-5.96, -9.83, 13.69], [-7.95, -11.24, 15.1], [-7.95, -8.43, 15.06], [-5.96, -9.84, 16.48], [-5.94, -7.04, 16.47], [-7.96, -8.41, 17.78], [-4.0, -0.04, 17.9], [-6.01, -6.98, 19.23], [-6.1, -9.82, 19.24], [-3.97, -8.43, 6.78], [-7.94, -0.0, 6.88], [-9.93, -7.04, 7.99], [-9.93, -9.81, 8.0], [-3.98, -11.24, 9.51], [-3.97, -8.43, 9.46], [-9.93, -9.83, 10.9], [-9.93, -7.03, 10.9], [-3.97, -8.43, 12.28], [-3.97, -11.24, 12.28], [-9.93, -7.02, 13.69], [-9.93, -9.83, 13.69], [-0.0, -0.0, 15.1], [-3.97, -8.44, 15.1], [-9.95, -9.84, 16.5], [-9.95, -7.03, 16.45], [-3.96, -8.44, 18.01], [-4.0, -11.2, 17.9], [-9.9, -7.0, 19.23], [-9.8, -9.8, 19.36], [-5.29, -7.87, 33.54], [-10.6, -7.87, 32.72], [-3.99, -10.12, 31.82], [-10.59, -7.87, 29.97], [-3.98, -10.12, 29.07], [-5.32, -7.87, 28.16], [-3.97, -10.12, 26.31], [-5.3, -7.85, 25.42], [-10.62, -7.85, 24.46], [-5.23, -7.83, 22.63], [-10.58, -7.92, 21.72], [-4.01, -10.3, 20.83], [-9.26, -10.12, 33.54], [-6.63, -10.12, 32.72], [-3.99, -1.13, 31.82], [-6.61, -10.12, 29.97], [-3.98, -1.13, 29.07], [-9.29, -10.12, 28.16], [-3.97, -1.13, 26.31], [-9.29, -10.1, 25.46], [-6.63, -10.11, 24.61], [-9.24, -10.08, 22.74], [-6.56, -10.13, 21.95], [-4.01, -0.94, 20.83], [-5.29, -3.38, 33.54], [-2.65, -3.38, 32.72], [-3.99, -5.62, 31.82], [-2.64, -3.37, 29.97], [-3.98, -5.62, 29.07], [-5.32, -3.37, 28.16], [-3.97, -5.62, 26.31], [-5.3, -3.4, 25.42], [-2.67, -3.39, 24.46], [-5.24, -3.41, 22.63], [-2.64, -3.32, 21.72], [-3.95, -5.62, 20.69], [-1.32, -1.13, 33.54], [-6.63, -1.13, 32.72], [-7.96, -3.38, 31.82], [-6.61, -1.13, 29.97], [-7.95, -3.37, 29.07], [-1.34, -1.13, 28.16], [-7.94, -3.37, 26.31], [-1.34, -1.15, 25.46], [-6.63, -1.13, 24.61], [-1.29, -1.16, 22.74], [-6.56, -1.12, 21.95], [-7.91, -3.2, 20.81], [-9.26, -5.62, 33.54], [-6.63, -5.63, 32.72], [-7.96, -7.87, 31.82], [-6.61, -5.62, 29.97], [-7.95, -7.87, 29.07], [-9.29, -5.62, 28.16], [-7.94, -7.87, 26.31], [-9.28, -5.63, 25.39], [-6.66, -5.62, 24.43], [-9.25, -5.62, 22.57], [-6.61, -5.62, 21.7], [-7.91, -8.03, 20.81]], "relaxed_positions_A": [[-7.95, -2.81, 6.78], [-7.94, -5.62, 6.88], [-5.96, -1.43, 7.99], [-5.96, -4.19, 8.0], [-7.95, -5.62, 9.51], [-7.95, -2.81, 9.46], [-5.96, -4.21, 10.9], [-5.96, -1.41, 10.9], [-7.95, -2.81, 12.28], [-7.95, -5.62, 12.28], [-5.96, -1.4, 13.69], [-5.96, -4.21, 13.69], [-7.93, -5.62, 15.09], [-7.95, -2.81, 15.06], [-5.93, -4.2, 16.48], [-5.95, -1.4, 16.49], [-7.95, -2.83, 17.77], [-7.95, -5.62, 17.8], [-6.09, -1.41, 19.25], [-6.0, -4.26, 19.24], [-3.97, -2.81, 6.78], [-3.97, -5.62, 6.88], [-1.99, -1.43, 7.99], [-1.99, -4.19, 8.0], [-3.98, -5.62, 9.51], [-3.97, -2.81, 9.46], [-1.99, -4.21, 10.9], [-1.99, -1.41, 10.9], [-3.97, -2.81, 12.28], [-3.97, -5.62, 12.28], [-1.99, -1.4, 13.69], [-1.99, -4.21, 13.69], [-3.98, -5.62, 15.06], [-3.97, -2.8, 15.1], [-2.02, -4.21, 16.47], [-2.0, -1.4, 16.51], [-3.96, -2.8, 18.0], [-3.97, -5.62, 17.85], [-1.84, -1.44, 19.37], [-1.93, -4.25, 19.24], [-7.95, -8.43, 6.78], [-3.97, -0.0, 6.88], [-5.96, -7.04, 7.99], [-5.96, -9.81, 8.0], [-7.95, -11.24, 9.51], [-7.95, -8.43, 9.46], [-5.96, -9.83, 10.9], [-5.96, -7.03, 10.9], [-7.95, -8.43, 12.28], [-7.95, -11.24, 12.28], [-5.96, -7.02, 13.69], [-5.96, -9.83, 13.69], [-7.95, -11.23, 15.1], [-7.94, -8.43, 15.06], [-5.96, -9.84, 16.49], [-5.93, -7.04, 16.48], [-7.95, -8.42, 17.78], [-3.99, -0.03, 17.89], [-6.01, -6.97, 19.24], [-6.09, -9.83, 19.25], [-3.97, -8.43, 6.78], [-7.94, -0.0, 6.88], [-9.93, -7.04, 7.99], [-9.93, -9.81, 8.0], [-3.98, -11.24, 9.51], [-3.97, -8.43, 9.46], [-9.93, -9.83, 10.9], [-9.93, -7.03, 10.9], [-3.97, -8.43, 12.28], [-3.97, -11.24, 12.28], [-9.93, -7.02, 13.69], [-9.93, -9.83, 13.69], [0.0, -0.01, 15.1], [-3.97, -8.44, 15.1], [-9.95, -9.84, 16.51], [-9.95, -7.02, 16.47], [-3.96, -8.44, 18.0], [-3.99, -11.21, 17.89], [-9.89, -6.99, 19.24], [-9.78, -9.8, 19.37], [-5.3, -7.87, 33.55], [-10.61, -7.87, 32.73], [-4.0, -10.12, 31.83], [-10.6, -7.87, 29.98], [-3.99, -10.12, 29.08], [-5.33, -7.87, 28.17], [-3.98, -10.12, 26.32], [-5.31, -7.86, 25.42], [-10.63, -7.86, 24.46], [-5.25, -7.83, 22.64], [-10.6, -7.91, 21.71], [-4.0, -10.29, 20.82], [-9.28, -10.12, 33.55], [-6.64, -10.12, 32.73], [-4.0, -1.13, 31.83], [-6.62, -10.11, 29.98], [-3.99, -1.12, 29.08], [-9.3, -10.12, 28.17], [-3.98, -1.13, 26.32], [-9.3, -10.1, 25.45], [-6.65, -10.12, 24.6], [-9.24, -10.08, 22.73], [-6.57, -10.12, 21.93], [-4.01, -0.96, 20.82], [-5.3, -3.37, 33.55], [-2.66, -3.38, 32.73], [-4.0, -5.62, 31.83], [-2.65, -3.37, 29.98], [-3.99, -5.62, 29.08], [-5.33, -3.37, 28.17], [-3.98, -5.62, 26.32], [-5.31, -3.4, 25.42], [-2.69, -3.41, 24.45], [-5.25, -3.4, 22.65], [-2.66, -3.32, 21.69], [-3.95, -5.62, 20.66], [-1.33, -1.13, 33.55], [-6.64, -1.13, 32.73], [-7.97, -3.38, 31.83], [-6.62, -1.12, 29.98], [-7.96, -3.37, 29.08], [-1.35, -1.13, 28.17], [-7.95, -3.37, 26.32], [-1.36, -1.16, 25.45], [-6.65, -1.14, 24.6], [-1.3, -1.16, 22.73], [-6.57, -1.11, 21.94], [-7.91, -3.18, 20.8], [-9.28, -5.62, 33.55], [-6.64, -5.62, 32.73], [-7.97, -7.87, 31.83], [-6.62, -5.62, 29.98], [-7.96, -7.87, 29.08], [-9.3, -5.62, 28.17], [-7.95, -7.87, 26.32], [-9.29, -5.63, 25.37], [-6.66, -5.63, 24.45], [-9.23, -5.61, 22.57], [-6.59, -5.62, 21.69], [-7.91, -8.05, 20.8]], "largest_force_eV_per_A": 0.017}, "run_times": ["structure search with the learned potential PET-MAD and D3 (140 atoms): 217 s on 16 vCPUs (AMD EPYC).", "r²SCAN+rVV10 relaxation of a slab in our DFT code, 5 runs (60 to 140 atoms): 46 to 406 s each on 16 vCPUs (AMD EPYC, Intel Xeon).", "r²SCAN+rVV10 single point of a slab in our DFT code, 2 runs (140 atoms): 190 to 223 s each on 60 vCPUs (AMD EPYC).", "r²SCAN+rVV10 single point of a slab in our DFT code, 3 runs (60 to 80 atoms): 67 to 158 s each on 16 vCPUs (AMD EPYC, Intel Xeon)."]}